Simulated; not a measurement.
{"material": "amorphous SiO₂/largely crystalline HfO₂ with an oxide layer of 75% Nb and 25% Mg", "family": "dipole layers between amorphous silica and largely crystalline hafnia", "design": {"dopant": "Mg", "codopant": "Nb", "share": 75}, "added_cations_1e14_per_cm2": {"Mg": 1.81, "Nb": 5.44}, "method": "Learned potentials made this structure. NEP89 quenched the two films, and PET-MAD relaxed them, and then, with every mass set to 25 u, melted the middle of the stack at 5000 K, held it at 3200 K for 4.5 ps, cooled it to 1400 K in 9 ps and then to 100 K, and relaxed it. r²SCAN at 500 eV (PAW, Γ point, dipole correction) then relaxed it for up to 12 steps, towards 0.12 eV/Å. Atoms tagged 0 stayed where the potentials put them, and those tagged 2 moved as one body. The undoped stacks' and crystalline oxides' values were calculated beforehand in the DFT code, with the same PAW files. A threshold shift is the vacuum step of a blank, which is the same stack with a layer of HfO₂, less this stack's.", "check_against_measurements": "This method missed its check: for six elements, differences between mean shifts were 0.32 V off, where 0.25 was allowed and predicting no change gives 0.44. That supports a large change's direction, and not its size. The other quantities are unchecked. No measured shift was compared for Nb.", "limits": "There is no silicon channel, gate metal or fixed charge, and the layer was put at the interface by hand. The potentials have no explicit long-range electrostatics. PET-MAD's energies favour large dipoles more than r²SCAN's do, so it probably exaggerates differences between layers. The slab's free faces can set its gap. The melt's height is fixed by an assumed volume for each oxide, which the added thickness mostly repeats.", "note": "This is one small glass. Its step scatters from glass to glass by 0.6 to 1.2 V, depending on the layer, so only the mean of many is a prediction. A state's shares are as the DFT code divides it among the atoms, and another division would give other shares.", "zero_of_the_shifts": "The blank only adds HfO₂ to HfO₂, which should shift nothing, yet its vacuum step lies 0.26 ± 0.05 V from that of the stack with no layer, for an unknown cause. So the zero of these shifts is unsure by about that much, and those from the blank were mostly more negative than the measured ones. This layer's mean shift is negative from the blank and positive from the stack with no layer, so the calculation doesn't show which way it moves a threshold.", "threshold_shift_of_all_cells_V": {"mean": -0.23, "standard_error": 0.07, "cells": 128, "mean_from_the_stack_with_no_layer": 0.035}, "r2SCAN": {"vacuum_step_hafnia_less_silica_eV": -0.885, "slab_gap_eV": 2.899, "highest_filled_state_shares": {"Si": 0.0, "O": 0.95, "Hf": 0.04, "Mg": 0.0, "Nb": 0.0}, "lowest_empty_state_shares": {"Si": 0.01, "O": 0.33, "Hf": 0.02, "Mg": 0.0, "Nb": 0.65}, "threshold_shift_V": -0.643, "largest_force_left_eV_per_angstrom": 0.084, "dopants": {"Mg": {"effective_coordination_number": 3.91, "oxygen_bond_angstrom": 1.975, "share_of_its_oxygens_on_Si": 0.44, "share_of_its_oxygens_on_Hf": 0.56}, "Nb": {"effective_coordination_number": 4.86, "oxygen_bond_angstrom": 1.932, "share_of_its_oxygens_on_Si": 0.24, "share_of_its_oxygens_on_Hf": 0.6}}, "Si_O_Si_bridges": 43, "oxygens_on_one_Si": 10, "O_O_bonds": 0}, "structure_from_the_learned_potentials": {"cell_angstrom": [10.5, 10.5, 29.0], "elements": "Si O O O O O O O O O Si O Si O O Si Si Si O O O O Si O O O O O Si O O Si O O O Si Si O O O O O O O O Si O Si O O Si Si Si O Si Si Si Si O O Si O O Si O O O Si O O Si O O O Hf Hf Hf O O Hf Hf O O O O Hf O O O Hf O O Hf O O O Hf O O Hf Hf Hf O Hf O O O O Hf O Hf O O O Hf Hf O O O O Hf O Hf O Hf O O O O Hf O O O O O O O Hf O O O O Hf Hf O O Mg O O Nb O Nb Mg O O O O O Nb O O O Nb O Nb Nb O O O", "tags": "1011111110001011000010010010010011111100010010001011111110001100110001112112111111112222111212121212212112212222211121222121221212221121112112221111111111111111111111111", "positions_angstrom": [[7.593, 5.308, 10.666], [1.604, 3.578, 8.463], [9.009, 1.601, 9.499], [0.332, 2.93, 10.76], [7.681, 5.608, 12.233], [8.04, 9.677, 9.66], [6.818, 0.347, 11.81], [6.056, 5.013, 10.207], [5.535, 9.114, 10.356], [5.848, 6.997, 8.826], [1.526, 3.075, 6.93], [8.261, 9.441, 5.198], [6.899, 1.862, 12.308], [1.726, 1.472, 6.864], [0.602, 2.688, 16.477], [2.246, 8.581, 13.828], [8.939, 3.014, 5.845], [4.393, 4.19, 6.872], [9.164, 0.213, 7.322], [5.529, 4.785, 5.813], [4.323, 0.859, 10.376], [5.599, 0.946, 6.027], [9.341, 0.075, 5.704], [2.286, 10.093, 14.343], [7.541, 5.536, 7.383], [2.897, 3.779, 6.266], [5.748, 2.706, 11.48], [0.413, 10.182, 5.442], [8.28, 0.438, 8.642], [2.881, 8.261, 12.353], [4.138, 5.215, 8.104], [7.196, 8.347, 5.831], [2.098, 5.775, 12.512], [7.787, 8.384, 11.787], [1.564, 0.982, 9.497], [9.225, 2.736, 10.625], [1.486, 9.813, 9.304], [3.335, 5.89, 16.505], [1.435, 9.415, 7.682], [3.192, 10.084, 5.794], [8.231, 4.339, 5.141], [8.409, 2.385, 12.002], [5.116, 2.912, 7.567], [6.744, 0.899, 8.357], [8.232, 6.606, 9.716], [7.1, 5.345, 5.823], [7.702, 2.66, 6.868], [7.386, 6.855, 8.327], [2.921, 9.24, 9.83], [7.171, 6.848, 5.143], [1.623, 2.583, 9.811], [4.883, 5.853, 9.417], [4.208, 2.158, 11.285], [8.562, 4.133, 10.154], [4.348, 9.935, 9.63], [8.478, 5.66, 13.67], [6.984, 9.473, 10.997], [1.708, 10.411, 6.426], [7.702, 8.119, 7.36], [9.097, 1.572, 5.053], [0.979, 5.978, 13.702], [4.601, 6.425, 12.958], [4.488, 10.1, 8.023], [6.295, 1.896, 7.165], [0.317, 9.118, 10.083], [4.794, 0.615, 15.372], [5.653, 8.899, 5.848], [4.717, 10.113, 6.414], [10.487, 3.394, 6.356], [3.008, 3.018, 10.599], [3.326, 6.726, 11.978], [3.755, 6.385, 10.456], [4.743, 5.925, 23.947], [4.158, 7.534, 18.4], [7.543, 3.845, 16.46], [6.182, 9.428, 22.42], [10.401, 2.405, 18.495], [1.552, 7.557, 18.361], [4.022, 9.243, 16.782], [7.952, 0.625, 19.795], [2.729, 7.348, 19.991], [9.358, 8.228, 17.271], [3.812, 5.634, 19.884], [8.971, 5.881, 19.724], [2.301, 5.927, 23.896], [0.932, 2.427, 22.415], [9.994, 9.427, 23.947], [5.067, 0.678, 22.129], [3.709, 9.391, 20.001], [5.098, 2.518, 18.575], [9.454, 0.626, 18.284], [10.316, 7.677, 22.132], [5.199, 9.386, 18.639], [5.068, 7.676, 22.133], [4.089, 0.738, 18.221], [10.317, 4.178, 22.131], [0.146, 9.448, 18.4], [2.301, 2.427, 23.888], [6.64, 0.539, 18.032], [8.848, 4.176, 23.524], [6.185, 2.427, 22.425], [7.873, 4.22, 19.781], [9.994, 5.926, 23.946], [7.926, 7.518, 19.859], [3.438, 3.617, 17.883], [5.067, 4.176, 22.132], [2.343, 0.675, 21.933], [6.504, 5.976, 20.332], [0.933, 5.928, 22.421], [2.302, 9.431, 23.893], [3.595, 4.174, 23.521], [7.552, 2.43, 23.903], [7.595, 4.172, 21.94], [6.444, 2.308, 20.142], [2.461, 4.166, 19.807], [2.772, 0.273, 16.258], [7.595, 0.682, 21.94], [1.348, 5.898, 20.405], [7.594, 7.677, 21.939], [4.742, 9.426, 23.944], [3.595, 0.675, 23.518], [1.098, 4.326, 18.231], [6.182, 5.926, 22.423], [4.714, 4.247, 14.675], [3.596, 7.675, 23.522], [7.552, 9.43, 23.893], [6.442, 9.555, 20.265], [2.345, 4.178, 21.934], [1.155, 9.568, 20.19], [8.847, 7.676, 23.523], [9.996, 2.425, 23.944], [10.316, 0.676, 22.129], [6.321, 4.258, 18.314], [2.946, 2.333, 15.63], [4.743, 2.424, 23.947], [8.835, 3.597, 17.951], [1.171, 2.383, 20.167], [2.644, 0.68, 19.833], [7.552, 5.928, 23.895], [8.992, 2.412, 20.088], [8.206, 1.834, 15.954], [2.345, 7.676, 21.938], [0.932, 9.427, 22.419], [8.848, 0.676, 23.523], [6.448, 1.896, 13.88], [1.42, 5.074, 15.004], [5.381, 5.986, 18.706], [7.216, 9.465, 15.788], [10.034, 5.492, 13.2], [4.496, 6.13, 14.837], [9.014, 9.244, 19.806], [2.825, 7.742, 16.935], [9.267, 8.256, 10.574], [7.906, 5.838, 16.887], [0.911, 7.614, 13.958], [6.713, 7.863, 18.198], [5.807, 2.623, 16.452], [3.784, 1.985, 12.871], [6.784, 0.737, 16.051], [8.395, 7.053, 14.532], [3.733, 2.467, 20.114], [1.485, 9.174, 16.599], [4.565, 2.347, 14.544], [7.942, 4.463, 14.601], [1.929, 3.924, 16.541], [7.909, 7.573, 16.324], [1.516, 0.704, 18.074], [5.886, 6.868, 15.614], [3.215, 7.709, 14.875]]}, "structure_after_r2SCAN": {"cell_angstrom": [10.5, 10.5, 29.0], "elements": "Si O O O O O O O O O Si O Si O O Si Si Si O O O O Si O O O O O Si O O Si O O O Si Si O O O O O O O O Si O Si O O Si Si Si O Si Si Si Si O O Si O O Si O O O Si O O Si O O O Hf Hf Hf O O Hf Hf O O O O Hf O O O Hf O O Hf O O O Hf O O Hf Hf Hf O Hf O O O O Hf O Hf O O O Hf Hf O O O O Hf O Hf O Hf O O O O Hf O O O O O O O Hf O O O O Hf Hf O O Mg O O Nb O Nb Mg O O O O O Nb O O O Nb O Nb Nb O O O", "tags": "1011111110001011000010010010010011111100010010001011111110001100110001112112111111112222111212121212212112212222211121222121221212221121112112221111111111111111111111111", "positions_angstrom": [[7.629, 5.252, 10.595], [1.604, 3.578, 8.463], [9.044, 1.566, 9.502], [0.372, 2.926, 10.754], [7.728, 5.505, 12.165], [8.048, 9.629, 9.595], [6.895, 0.356, 11.647], [6.094, 4.964, 10.137], [5.532, 9.077, 10.351], [5.848, 6.997, 8.826], [1.526, 3.075, 6.93], [8.261, 9.441, 5.198], [6.959, 1.83, 12.234], [1.726, 1.472, 6.864], [0.69, 2.416, 16.333], [2.284, 8.364, 13.765], [8.939, 3.014, 5.845], [4.393, 4.19, 6.872], [9.164, 0.213, 7.322], [5.529, 4.785, 5.813], [4.397, 0.871, 10.297], [5.599, 0.946, 6.027], [9.341, 0.075, 5.704], [2.347, 9.878, 14.264], [7.541, 5.536, 7.383], [2.897, 3.779, 6.266], [5.787, 2.709, 11.474], [0.413, 10.182, 5.442], [8.28, 0.438, 8.642], [2.894, 8.078, 12.279], [4.138, 5.215, 8.104], [7.196, 8.347, 5.831], [2.2, 5.562, 12.494], [7.797, 8.359, 11.75], [1.592, 0.986, 9.485], [9.273, 2.724, 10.598], [1.499, 9.822, 9.304], [3.45, 5.619, 16.354], [1.435, 9.415, 7.682], [3.192, 10.084, 5.794], [8.231, 4.339, 5.141], [8.459, 2.397, 11.976], [5.116, 2.912, 7.567], [6.744, 0.899, 8.357], [8.254, 6.58, 9.691], [7.1, 5.345, 5.823], [7.702, 2.66, 6.868], [7.386, 6.855, 8.327], [2.926, 9.25, 9.842], [7.171, 6.848, 5.143], [1.66, 2.581, 9.806], [4.913, 5.822, 9.39], [4.26, 2.13, 11.248], [8.602, 4.093, 10.061], [4.362, 9.917, 9.623], [8.572, 5.446, 13.566], [7.003, 9.432, 10.933], [1.708, 10.411, 6.426], [7.702, 8.119, 7.36], [9.097, 1.572, 5.053], [1.036, 5.764, 13.636], [4.697, 6.254, 12.842], [4.488, 10.1, 8.023], [6.295, 1.896, 7.165], [0.325, 9.139, 10.087], [4.898, 0.362, 15.25], [5.653, 8.899, 5.848], [4.717, 10.113, 6.414], [10.487, 3.394, 6.356], [3.054, 3.003, 10.583], [3.376, 6.563, 11.936], [3.752, 6.294, 10.401], [4.892, 5.621, 23.797], [4.304, 7.241, 18.253], [7.658, 3.581, 16.321], [6.33, 9.124, 22.271], [10.512, 2.107, 18.356], [1.691, 7.258, 18.244], [4.116, 8.973, 16.65], [8.074, 0.329, 19.65], [2.889, 7.036, 19.849], [9.487, 7.919, 17.177], [3.961, 5.324, 19.73], [9.108, 5.587, 19.578], [2.45, 5.623, 23.746], [1.08, 2.123, 22.265], [10.142, 9.123, 23.797], [5.216, 0.374, 21.979], [3.839, 9.099, 19.846], [5.218, 2.23, 18.442], [9.562, 0.33, 18.142], [10.464, 7.373, 21.983], [5.325, 9.104, 18.488], [5.217, 7.372, 21.984], [4.2, 0.461, 18.083], [10.466, 3.874, 21.981], [0.271, 9.164, 18.274], [2.45, 2.123, 23.739], [6.74, 0.271, 17.889], [8.996, 3.872, 23.374], [6.333, 2.123, 22.276], [8.004, 3.935, 19.634], [10.142, 5.622, 23.797], [8.066, 7.225, 19.712], [3.534, 3.334, 17.752], [5.216, 3.872, 21.983], [2.491, 0.371, 21.784], [6.644, 5.69, 20.171], [1.081, 5.624, 22.271], [2.45, 9.127, 23.744], [3.744, 3.87, 23.371], [7.701, 2.126, 23.753], [7.744, 3.868, 21.79], [6.575, 2.009, 19.997], [2.587, 3.872, 19.666], [2.865, 0.01, 16.158], [7.743, 0.378, 21.79], [1.5, 5.599, 20.254], [7.743, 7.373, 21.789], [4.891, 9.122, 23.795], [3.744, 0.371, 23.369], [1.193, 4.046, 18.108], [6.33, 5.622, 22.273], [4.861, 4.02, 14.585], [3.745, 7.371, 23.372], [7.7, 9.126, 23.744], [6.57, 9.255, 20.114], [2.494, 3.874, 21.785], [1.285, 9.291, 20.045], [8.995, 7.372, 23.373], [10.144, 2.121, 23.794], [10.464, 0.372, 21.979], [6.443, 3.966, 18.172], [3.041, 2.079, 15.538], [4.891, 2.12, 23.798], [8.954, 3.316, 17.801], [1.304, 2.085, 20.022], [2.772, 0.396, 19.694], [7.701, 5.624, 23.746], [9.121, 2.121, 19.939], [8.313, 1.576, 15.815], [2.493, 7.372, 21.789], [1.081, 9.123, 22.269], [8.996, 0.372, 23.374], [6.536, 1.708, 13.805], [1.426, 4.86, 14.945], [5.521, 5.696, 18.55], [7.339, 9.206, 15.679], [10.117, 5.274, 13.059], [4.614, 5.9, 14.708], [9.146, 8.954, 19.682], [2.937, 7.464, 16.814], [9.294, 8.232, 10.562], [8.001, 5.564, 16.756], [0.947, 7.399, 13.888], [6.843, 7.593, 18.051], [5.916, 2.351, 16.322], [3.843, 1.824, 12.804], [6.897, 0.472, 15.896], [8.519, 6.824, 14.438], [3.871, 2.175, 19.981], [1.588, 8.892, 16.488], [4.66, 2.121, 14.48], [8.049, 4.221, 14.463], [2.002, 3.66, 16.427], [8.019, 7.313, 16.229], [1.624, 0.438, 17.937], [5.987, 6.656, 15.496], [3.28, 7.465, 14.758]]}, "run_times": ["melt and quench of 2 cells with the learned potential PET-MAD, 64 runs (169 atoms): 3,470 to 7,090 s each on 4 vCPUs (AMD EPYC, Intel Xeon).", "r²SCAN relaxation, 128 runs (169 atoms): 114 to 1,054 s each on 16 vCPUs (AMD EPYC, Intel Xeon).", "HSE06 single point, 4 runs (169 atoms): 475 to 845 s each on 16 vCPUs (AMD EPYC, Intel Xeon)."]}